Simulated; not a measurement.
{"formula": "KUNbO6", "space_group": "Pnma", "property": "spin–orbit splittings at the band edges", "method": {"name": "r²SCAN with spin–orbit coupling", "program": "dft", "known_error": "In our tests on 11 semiconductors with no atom heavier than tellurium, r²SCAN's split-off energies were typically 5% under the measured ones (in Carrier and Wei, arXiv:cond-mat/0403409), while its gaps are usually too narrow, and its spin splittings have had only one test against measurement (Sakano et al., arXiv:1205.3005)."}, "notes": ["The bands, and so the gap, were made self-consistent with spin–orbit coupling, with no atom moved.", "The crystal has an inversion, which with time reversal keeps every level twofold, so no band's spins are split.", "Coordinates of k are in the reciprocal axes of the conventional cell.", "The remaining notes are on the crystal's structure and ground state.", "Where empty 5f levels set the gap, that in r²SCAN can be far narrower than a hybrid functional's, and we haven't tested it against measurement.", "With spin–orbit coupling a gap in r²SCAN is usually too narrow, so it needn't be nearer the real one than the gap without."], "caution": "The crystal's structure or ground state is in some doubt; see the notes after the results.", "values": {"r²SCAN_gap_without_the_coupling_eV": 2.4, "r²SCAN_gap_with_the_coupling_eV": 2.09, "valence_top_at": "near k = (0.17, 0, 0)", "conduction_bottom_at": "Γ", "valence_spin_splitting_meV": 0, "valence_spin_splitting_coefficient_α_eV_Å": 0, "conduction_spin_splitting_meV": 0, "conduction_spin_splitting_coefficient_α_eV_Å": 0}, "structure": {"cell": {"a": 10.302, "b": 7.579, "c": 13.444}, "sites": [["K", "8d", 0.1427, 0.0084, 0.0588], ["U", "4c", 0.1469, 0.25, 0.7765], ["U", "4c", 0.3151, 0.25, 0.2994], ["Nb", "8d", 0.047, 0.0006, 0.3917], ["O", "4c", 0.0467, 0.25, 0.8894], ["O", "4c", 0.1034, 0.25, 0.3841], ["O", "4c", 0.2171, 0.25, 0.1876], ["O", "4c", 0.2546, 0.25, 0.6698], ["O", "4c", 0.4122, 0.25, 0.4144], ["O", "4c", 0.4816, 0.25, 0.8572], ["O", "8d", 0.058, 0.532, 0.7323], ["O", "8d", 0.107, 0.5492, 0.528], ["O", "8d", 0.2319, 0.5296, 0.3438]], "relaxed_in": "r²SCAN", "starting_structure": "a calculated one from the Materials Project"}, "ground_state": {"method": "r²SCAN", "program": "dft", "energy_above_hull_meV_per_atom": 0, "magnetic_order": "none"}, "notes_on_the_results": {"notes": ["Without the coupling, neither edge is a threefold level that lies clear of the other bands, so no split-off energy is given.", "The remaining notes are on the crystal's structure and ground state.", "The ground state's band edges weren't searched for again with spin–orbit coupling, so its gap with that may be too wide."]}, "run_times": {"this_property": ["r²SCAN+SOC single point with band energies (72 atoms, 12 k-points, with a search for the band edges over many further k-points): 98 s on 16 vCPUs (AMD EPYC)."]}}